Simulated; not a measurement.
{"formula": "Co5RhIr6", "space_group": "Immm", "property": "relaxed structure and formation energy", "method": {"name": "r²SCAN", "program": "dft", "known_error": "On magnetic metals in our tests, it missed measured formation enthalpies by 0.08 eV per atom and volumes by 2% on average. Its competing phases and elements may have used any of our builds. Put on one zero, their energies agreed within 0.13 meV per atom in nine of ten, but about one magnetic run in fifty ended in another state."}, "notes": ["A learned potential took the relaxation's first steps, and DFT finished it. No distortion of lower symmetry was looked for, except any that an order of spins or orbitals brings, so the crystal may be unstable against one.", "The values with spin–orbit coupling rest on a further run, with no atom moved and the spins started along c. All the others leave it out.", "The hull is built from a list of measured and predicted phases of these elements, in the same method. Most of those were relaxed by a learned potential and then loosely by DFT, which in a few left the potential's cell as it was.", "In our tests the cohesive energies of 22 transition metals missed by 0.4 eV per atom on average, and a compound carries its elements' errors in proportion.", "The states at the Fermi level are averaged over about 0.1 eV.", "A label such as Co1 counts that element's sites, in the structure's order.", "The formation energy is relative to ferromagnetic fcc Co (lower in r²SCAN than its usual form), fcc Rh and fcc Ir.", "Our list of phases has no other structure of this formula, so none was compared.", "r²SCAN puts the magnetic metals Cr, Fe and Co too low in energy beside many of their compounds, so one that has been made can seem unstable, most of all where that element is among its competing phases. In our tests, the formation energies of CoSb, Co₂P, Zr₂Co, HfCo₂, FeGe, FeSi and Cr₃Si lay about 0.1 to 0.2 eV per atom above measured ones, but those of Pt's alloys with Cr or Fe (CrPt₃, FePt, FePt₃ and Fe₃Pt) lay about as far below.", "A non-collinear magnetic order, of which none was calculated, may be lower.", "r²SCAN can give a metal moments that are too large, or that the real one lacks, and can choose the wrong order."], "structure": {"cell": {"a": 3.786, "b": 7.203, "c": 11.374}, "sites": [["Co", "2a", 0, 0, 0], ["Co", "4i", 0, 0, 0.3339], ["Co", "4j", 0.5, 0, 0.1699], ["Rh", "2d", 0.5, 0, 0.5], ["Ir", "4h", 0, 0.2587, 0.5], ["Ir", "8l", 0, 0.246, 0.1678]], "relaxed_in": "r²SCAN", "before_relaxation": {"source": "a calculated one from the Alexandria database", "space_group": "Immm", "cell": {"a": 3.772, "b": 7.313, "c": 11.308}, "sites": [["Co", "2a", 0, 0, 0], ["Co", "4i", 0, 0, 0.3333], ["Co", "4j", 0.5, 0, 0.1686], ["Rh", "2d", 0.5, 0, 0.5], ["Ir", "4h", 0, 0.2597, 0.5], ["Ir", "8l", 0, 0.245, 0.1683]]}}, "values": {"formation_energy_eV_per_atom": 0.062, "energy_above_hull_meV_per_atom": 70, "cohesive_energy_eV_per_atom": 5.92, "band_gap_eV": 0.0, "states_at_fermi_level_per_eV_per_atom": 0.84, "unenhanced_sommerfeld_coefficient_mJ_per_K2_per_mol_of_atoms": 1.97, "density_g_per_cm3": 16.61, "volume_Å3_per_atom": 12.92, "magnetic_order": "antiferromagnetic", "kind_of_order_is_decided_in_this_method": true, "net_moment_μB_per_formula_unit": 0.0, "formation_energy_with_spin_orbit_eV_per_atom": 0.052, "band_gap_with_spin_orbit_eV": 0.0, "states_at_fermi_level_with_spin_orbit_per_eV_per_atom": 0.86, "dimensions_of_bonding": 3, "is_polar": false, "nearest_neighbours_Å": {"Co–Ir": 2.57, "Rh–Ir": 2.64}, "neighbours": {"Co1": "8 Ir (4 at 2.57 and 4 at 2.60 Å) and 4 Co at 2.71 Å [cuboctahedron]", "Co2": "8 Ir (2 at 2.59, 4 at 2.63 and 2 at 2.65 Å), 2 Co at 2.66 Å and 2 Rh at 2.67 Å [cuboctahedron]", "Co3": "8 Ir (4 at 2.59 and 4 at 2.60 Å) and 4 Co (2 at 2.66 and 2 at 2.71 Å) [cuboctahedron]", "Rh": "8 Ir (4 at 2.64 and 4 at 2.66 Å) and 4 Co at 2.67 Å [cuboctahedron]", "Ir1": "6 Co (2 at 2.57, 2 at 2.60 and 2 at 2.65 Å), 2 Rh at 2.66 Å and 4 Ir at 2.69 Å [cuboctahedron]", "Ir2": "7 Co (3 at 2.59, 2 at 2.60 and 2 at 2.63 Å), 1 Rh at 2.64 Å and 4 Ir (2 at 2.66 and 2 at 2.69 Å) [cuboctahedron]"}, "shortest_distances_of_other_pairs_Å": {"Rh–Rh": 3.79}, "lowest_mixture_of_other_formulas": [{"formula": "RhIr8", "space_group": "I4/mmm", "share_of_atoms": 0.5, "formation_energy_eV_per_atom": -0.012, "structure_is_from": "Alexandria"}, {"formula": "Co", "share_of_atoms": 0.417}, {"formula": "RhIr2", "space_group": "Immm", "share_of_atoms": 0.083, "formation_energy_eV_per_atom": -0.027, "structure_is_from": "Alexandria"}], "energy_above_that_mixture_meV_per_atom": 70}, "run_times": {"relaxation_and_ground_state": ["The learned potential PET-OMat, first guess at the structure, which DFT may not use (12 atoms): 11 s on 4 vCPUs (AMD EPYC).", "r²SCAN single point, 2 runs (12 atoms): 23 s (288 k-points, light settings) and 37 s (72 k-points, spin-polarised) on 4 vCPUs (Intel Xeon).", "r²SCAN single point, 32 runs (spin-polarised): from 13 s (12 atoms, 288 k-points, light settings) to 4.2 min (24 atoms, 144 k-points, light settings) on 16 vCPUs, summing to 31 min.", "r²SCAN relaxation, 6 runs (spin-polarised): from 26 s (12 atoms, 288 k-points, 6 steps) to 2.3 min (24 atoms, 120 k-points, 5 steps) on 16 vCPUs (Intel Xeon), summing to 6.6 min.", "r²SCAN single point with band energies (24 atoms, 360 k-points, bands at 150 k-points, spin-polarised): 2.0 min on 16 vCPUs (Intel Xeon).", "r²SCAN single point with density of states (24 atoms, 72 k-points, 576-point k-mesh for the density of states, spin-polarised): 51 s on 16 vCPUs (Intel Xeon).", "r²SCAN+SOC single point with density of states (24 atoms, 72 k-points, 576-point k-mesh for the density of states): 7.2 min on 16 vCPUs (Intel Xeon).", "Together these used 13 vCPU-hours."]}}